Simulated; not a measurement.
{"formula": "C30H24CoN4O14", "space_group": "P-1", "property": "effective masses", "method": {"name": "r²SCAN+rVV10 without spin–orbit coupling or phonons, as the bare bands' conductivity masses, averaged over each edge's carriers at 300 K", "program": "The DFT code and BoltzTraP2 26.3.1", "known_error": "We have no test on magnets or on bands as narrow as its holes', whose masses depend strongly on the functional, and whose real carriers often hop as small polarons."}, "notes": ["A carrier's mass is the harmonic mean over directions.", "The distance to the next band is the least at one k-point, among the states within 0.1 eV of the edge.", "A density-of-states mass is that of one band with both spins which would hold as many carriers.", "The moments are held in their order, which a real crystal may have lost at 300 K. Another order, even of nearly the same energy, can halve or double a heavy mass.", "Values are capped at 50 mₑ. A heavier mass is only rough, and the interpolation's noise can make it far too light.", "Coordinates of k are in the reciprocal axes of the conventional cell.", "The remaining notes are on the crystal's structure and ground state.", "Without a U, the gap in r²SCAN+rVV10 of a compound with moments on an open d shell can be several times too narrow.", "r²SCAN+rVV10 can choose the wrong magnetic order, or give one to a crystal that really has none."], "caution": "Some of these results are doubtful; see the notes after them.", "values": {"electron_mass_mₑ": 2.1, "electron_masses_by_direction_mₑ": {"at 15° from the normal to the ab plane": 0.97, "at 19° from b": 3.7, "at 15° from a": 9.9}, "electron_density_of_states_mass_mₑ": 1.8, "effective_density_of_conduction_states_at_300_K_per_cm3": 6.3e+19, "conduction_bottom_at": "zone-boundary point k = (0.5, −0.5, 0)", "distance_to_the_next_conduction_band_of_its_spin_eV": 0.21, "distance_to_the_conduction_bottom_of_the_other_spin_eV": 0.1, "hole_mass_mₑ": "over 50", "hole_masses_by_direction_mₑ": {"at 6° from [011]": 34, "at 5° from a": "over 50", "at 10° from [01−1]": "over 50"}, "hole_density_of_states_mass_mₑ": 12, "effective_density_of_valence_states_at_300_K_per_cm3": 1e+21, "valence_top_at": "zone-boundary point k = (0, 0.5, −0.5)", "distance_to_the_next_valence_band_of_its_spin_eV": 0.08, "distance_to_the_valence_top_of_the_other_spin_eV": 0.44}, "structure": {"cell": {"a": 7.36, "b": 9.43, "c": 10.712, "alpha": 112.15, "beta": 92.29, "gamma": 99.98}, "sites": [["N", "2i", 0.2284, 0.9768, 0.2155], ["N", "2i", 0.3347, 0.5254, 0.1337], ["H", "2i", 0.0514, 0.2701, 0.5439], ["H", "2i", 0.063, 0.8458, 0.2989], ["H", "2i", 0.1547, 0.4527, 0.8982], ["H", "2i", 0.215, 0.0064, 0.5355], ["H", "2i", 0.2283, 0.0655, 0.8624], ["H", "2i", 0.2399, 0.2316, 0.981], ["H", "2i", 0.2365, 0.365, 0.2149], ["H", "2i", 0.3847, 0.5379, 0.4473], ["H", "2i", 0.4085, 0.109, 0.1391], ["H", "2i", 0.4117, 0.1142, 0.7115], ["H", "2i", 0.4286, 0.6958, 0.0615], ["H", "2i", 0.4245, 0.7187, 0.6364], ["Co", "1a", 0, 0, 0], ["C", "2i", 0.0273, 0.3709, 0.525], ["C", "2i", 0.0447, 0.6498, 0.6041], ["C", "2i", 0.0743, 0.8087, 0.7181], ["C", "2i", 0.0735, 0.5193, 0.6287], ["C", "2i", 0.1656, 0.5402, 0.7631], ["C", "2i", 0.1756, 0.9458, 0.3239], ["C", "2i", 0.2624, 0.0371, 0.4525], ["C", "2i", 0.3197, 0.4806, 0.2393], ["C", "2i", 0.3729, 0.0952, 0.2314], ["C", "2i", 0.4021, 0.58, 0.3666], ["C", "2i", 0.4065, 0.1655, 0.4739], ["C", "2i", 0.4288, 0.6697, 0.1516], ["C", "2i", 0.4608, 0.1899, 0.3585], ["C", "2i", 0.4851, 0.2288, 0.722], ["C", "2i", 0.4957, 0.2709, 0.6097], ["O", "2i", 0.0045, 0.1889, 0.1785], ["O", "2i", 0.0823, 0.4379, 0.8101], ["O", "2i", 0.1385, 0.8908, 0.0953], ["O", "2i", 0.1657, 0.9239, 0.7014], ["O", "2i", 0.2459, 0.1218, 0.9621], ["O", "2i", 0.2586, 0.4254, 0.0131], ["O", "2i", 0.306, 0.6383, 0.8185]], "relaxed_in": "r²SCAN+rVV10", "starting_structure": "a measured one from the Crystallography Open Database"}, "ground_state": {"method": "r²SCAN+rVV10", "program": "dft", "energy_above_hull_meV_per_atom": 290, "magnetic_order": "ferromagnetic", "kind_of_order_is_decided_in_this_method": false}, "notes_on_the_results": {"notes": ["Holes, whose edge lies at the zone-boundary point k = (0, 0.5, −0.5): 34.3 mₑ at 6° from [011], 360 at 5° from a and 2900 at 10° from [01−1], with a harmonic mean of 93. Their density-of-states mass, that of one band with both spins which would hold as many carriers as all their valleys do, is 12.0 mₑ. At the edge's own wavevector, the next band of its spin lies 0.10 eV lower. Among the states within 0.1 eV of the edge, that vertical distance falls to about 0.08 eV. The other spin's edge lies about 0.44 eV lower.", "HSE06 puts the valence top in the other spin, so the holes' masses may differ from these.", "The gap of these bands, 0.96 eV, is well under HSE06's, 2.56, but HSE06 can overstate the gaps of such compounds, so either may be the nearer.", "The remaining notes are on the crystal's structure and ground state.", "The magnetic order is undecided, since the lowest states are too close to rank with confidence. The spins lie 7.4 Å or more apart and hardly couple, so they would be paramagnetic at all but the lowest temperatures."]}, "run_times": {"this_property": ["r²SCAN+rVV10 single point with band energies, 6 runs (73 atoms, 80 k-points, spin-polarised): from 83 s (bands at 1 k-point) to 4.1 min (bands at 320 k-points) on 16 vCPUs (AMD EPYC), summing to 17 min.", "BoltzTraP2, band interpolation and Boltzmann transport (73 atoms, 7 bands, 578 irreducible k-points): 4 s on 4 vCPUs (AMD EPYC).", "Together these used 4.5 vCPU-hours."]}}